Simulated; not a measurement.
{"material": "amorphous SiO₂/largely crystalline HfO₂ with an oxide layer of 75% Sc and 25% In", "family": "dipole layers between amorphous silica and largely crystalline hafnia", "design": {"dopant": "Sc", "codopant": "In", "share": 25}, "added_cations_1e14_per_cm2": {"In": 1.81, "Sc": 5.44}, "method": "Learned potentials made this structure. NEP89 quenched the two films, and PET-MAD relaxed them, and then, with every mass set to 25 u, melted the middle of the stack at 5000 K, held it at 3200 K for 4.5 ps, cooled it to 1400 K in 9 ps and then to 100 K, and relaxed it. r²SCAN at 500 eV (PAW, Γ point, dipole correction) then relaxed it for up to 12 steps, towards 0.12 eV/Å. Atoms tagged 0 stayed where the potentials put them, and those tagged 2 moved as one body. The undoped stacks' and crystalline oxides' values were calculated beforehand in the DFT code, with the same PAW files. A threshold shift is the vacuum step of a blank, which is the same stack with a layer of HfO₂, less this stack's.", "check_against_measurements": "This method missed its check: for six elements, differences between mean shifts were 0.32 V off, where 0.25 was allowed and predicting no change gives 0.44. That supports a large change's direction, and not its size. The other quantities are unchecked. No measured shift was compared for In. Measured with Sc alone, in other stacks: −0.05 V for a whole film of its oxide, with fixed charge taken out (Adachi et al., ECS Transactions 11(4), 157, 2007).", "limits": "There is no silicon channel, gate metal or fixed charge, and the layer was put at the interface by hand. The potentials have no explicit long-range electrostatics. PET-MAD's energies favour large dipoles more than r²SCAN's do, so it probably exaggerates differences between layers. The slab's free faces can set its gap. The melt's height is fixed by an assumed volume for each oxide, which the added thickness mostly repeats.", "note": "This is one small glass. Its step scatters from glass to glass by 0.6 to 1.2 V, depending on the layer, so only the mean of many is a prediction. A state's shares are as the DFT code divides it among the atoms, and another division would give other shares.", "zero_of_the_shifts": "The blank only adds HfO₂ to HfO₂, which should shift nothing, yet its vacuum step lies 0.26 ± 0.05 V from that of the stack with no layer, for an unknown cause. So the zero of these shifts is unsure by about that much, and those from the blank were mostly more negative than the measured ones. This layer's mean shift is negative from the blank and positive from the stack with no layer, so the calculation doesn't show which way it moves a threshold.", "threshold_shift_of_all_cells_V": {"mean": -0.006, "standard_error": 0.071, "cells": 124, "mean_from_the_stack_with_no_layer": 0.261}, "r2SCAN": {"vacuum_step_hafnia_less_silica_eV": -1.337, "slab_gap_eV": 3.128, "highest_filled_state_shares": {"O": 0.95, "Si": 0.0, "Hf": 0.05, "Sc": 0.0, "In": 0.0}, "lowest_empty_state_shares": {"O": 0.43, "Si": 0.03, "Hf": 0.05, "Sc": 0.06, "In": 0.43}, "threshold_shift_V": 0.589, "largest_force_left_eV_per_angstrom": 0.111, "dopants": {"In": {"effective_coordination_number": 4.83, "oxygen_bond_angstrom": 2.146, "share_of_its_oxygens_on_Si": 0.3, "share_of_its_oxygens_on_Hf": 0.9}, "Sc": {"effective_coordination_number": 4.38, "oxygen_bond_angstrom": 2.04, "share_of_its_oxygens_on_Si": 0.44, "share_of_its_oxygens_on_Hf": 0.76}}, "Si_O_Si_bridges": 40, "oxygens_on_one_Si": 16, "O_O_bonds": 0}, "structure_from_the_learned_potentials": {"cell_angstrom": [10.5, 10.5, 29.0], "elements": "O Si Si O Si Si O O O O O O O O Si Si O Si O O Si O Si O O O O O O O O O Si Si Si Si O Si O O O O O O O O O Si Si Si O O Si O Si Si Si O O Si O Si O O O O O O O O Si O O O O Hf O Hf Hf O O Hf O O Hf O O O O O O O O O Hf O O O O Hf Hf O Hf Hf Hf O O Hf O Hf O O Hf Hf Hf O Hf O Hf Hf O Hf O O O O O O O O O O O O Hf O O Hf O O Hf Hf O O O Sc O O O Sc Sc O O O In O In Sc O Sc Sc O O O", "tags": "00111101010010011110101010000111100000111001111110000100010111100000100121211221211121122222111212121221122221222221121211111112212111122221121211111111111111111111", "positions_angstrom": [[3.792, 8.636, 7.824], [7.759, 6.128, 6.092], [9.755, 1.246, 9.665], [4.709, 9.554, 12.336], [10.473, 8.751, 9.129], [1.208, 7.724, 11.853], [2.529, 9.743, 5.895], [4.114, 5.249, 10.067], [0.84, 8.974, 7.699], [9.557, 7.399, 9.092], [9.82, 1.981, 8.227], [0.315, 0.647, 6.207], [0.891, 8.449, 10.435], [5.934, 2.507, 5.801], [5.158, 8.145, 8.566], [3.915, 3.804, 13.956], [7.419, 4.084, 11.97], [3.16, 1.21, 9.236], [3.373, 4.44, 12.544], [5.305, 6.587, 8.183], [2.376, 3.445, 16.482], [7.894, 6.068, 7.702], [3.738, 5.735, 11.574], [7.062, 10.428, 5.755], [6.435, 3.063, 9.799], [6.581, 5.103, 5.643], [7.075, 1.338, 7.953], [5.059, 8.904, 5.518], [7.426, 7.683, 5.682], [5.172, 8.486, 10.119], [1.756, 8.823, 12.862], [4.678, 5.014, 14.775], [7.835, 3.551, 10.509], [0.003, 4.905, 6.23], [1.467, 10.311, 6.98], [2.9, 5.617, 6.024], [6.392, 8.9, 7.823], [5.436, 4.038, 6.109], [2.537, 3.478, 14.835], [2.341, 6.556, 11.568], [6.024, 0.494, 10.44], [0.161, 3.307, 6.077], [8.515, 2.015, 5.904], [4.967, 6.475, 12.362], [9.806, 5.113, 14.718], [0.66, 0.23, 15.317], [2.725, 2.502, 10.129], [9.607, 10.198, 15.456], [6.078, 1.597, 9.203], [7.073, 1.446, 6.335], [10.377, 5.223, 7.829], [4.625, 1.343, 8.533], [3.629, 8.592, 6.189], [8.666, 4.793, 9.806], [6.535, 8.962, 6.184], [9.963, 1.967, 6.607], [4.356, 5.309, 8.448], [0.857, 3.735, 11.857], [9.2, 5.596, 5.509], [1.575, 2.385, 11.342], [3.38, 10.453, 10.259], [4.814, 9.937, 10.793], [9.586, 10.121, 9.391], [1.372, 5.433, 5.556], [4.016, 4.548, 5.437], [2.956, 5.472, 7.65], [5.168, 4.098, 7.724], [2.117, 0.875, 8.054], [8.647, 2.114, 10.502], [3.246, 7.139, 5.617], [9.157, 5.873, 8.682], [5.014, 2.694, 13.609], [4.445, 7.389, 23.563], [1.641, 6.598, 19.289], [0.947, 10.204, 23.518], [7.829, 0.918, 17.352], [4.361, 8.817, 19.92], [0.947, 3.584, 22.028], [4.447, 8.835, 22.041], [9.252, 1.08, 18.986], [6.199, 4.999, 21.546], [7.633, 7.643, 17.984], [8.017, 3.68, 19.914], [8.06, 6.344, 19.591], [4.446, 3.583, 22.03], [0.944, 8.829, 20.061], [2.712, 4.89, 17.132], [6.199, 10.249, 21.556], [0.946, 4.949, 23.503], [7.944, 10.203, 23.517], [7.949, 4.95, 23.503], [2.697, 4.998, 21.547], [9.753, 4.897, 17.991], [6.426, 1.288, 18.86], [2.638, 8.665, 18.886], [7.944, 2.145, 23.559], [8.465, 0.868, 15.234], [7.944, 7.39, 23.561], [8.69, 2.722, 17.154], [6.196, 6.245, 23.133], [4.98, 9.82, 16.146], [4.444, 2.143, 23.561], [0.947, 8.837, 22.043], [3.408, 6.428, 15.804], [8.49, 4.571, 16.208], [2.697, 2.469, 21.746], [9.697, 7.722, 21.751], [7.946, 8.836, 22.042], [9.695, 10.249, 21.561], [10.133, 6.134, 19.514], [6.196, 7.722, 21.75], [2.696, 10.25, 21.558], [9.696, 6.244, 23.133], [9.695, 1.002, 23.142], [2.696, 6.245, 23.133], [5.968, 1.301, 16.378], [9.634, 3.046, 18.971], [0.946, 2.146, 23.557], [9.894, 9.669, 19.185], [6.196, 0.998, 23.14], [5.893, 6.746, 18.389], [5.688, 8.226, 13.437], [6.529, 4.164, 17.626], [3.789, 10.312, 17.813], [0.85, 3.812, 19.842], [2.019, 6.252, 14.567], [7.873, 9.126, 19.71], [9.695, 2.47, 21.747], [4.45, 10.201, 23.515], [9.19, 9.877, 17.052], [4.447, 4.949, 23.503], [8.077, 6.573, 16.292], [3.004, 7.791, 17.174], [7.273, 6.921, 13.523], [2.14, 0.723, 16.82], [9.697, 4.998, 21.545], [6.194, 2.47, 21.746], [7.945, 3.584, 22.028], [2.697, 7.724, 21.751], [4.561, 3.948, 19.622], [6.444, 5.132, 19.392], [2.696, 1.0, 23.14], [7.325, 3.742, 14.794], [0.946, 7.39, 23.562], [1.204, 10.108, 18.106], [5.961, 9.961, 19.49], [6.524, 9.382, 17.472], [0.556, 1.339, 10.599], [6.166, 9.993, 14.435], [9.143, 7.036, 14.246], [5.304, 2.653, 17.944], [4.731, 7.949, 15.135], [0.007, 6.833, 12.592], [3.502, 2.409, 17.054], [2.684, 4.858, 19.369], [2.184, 1.591, 12.61], [6.632, 1.7, 14.429], [6.502, 4.981, 13.386], [9.4, 8.917, 14.55], [0.904, 5.081, 13.309], [2.058, 0.014, 13.663], [9.725, 7.754, 18.41], [3.307, 0.115, 15.252], [1.086, 2.588, 16.936]]}, "structure_after_r2SCAN": {"cell_angstrom": [10.5, 10.5, 29.0], "elements": "O Si Si O Si Si O O O O O O O O Si Si O Si O O Si O Si O O O O O O O O O Si Si Si Si O Si O O O O O O O O O Si Si Si O O Si O Si Si Si O O Si O Si O O O O O O O O Si O O O O Hf O Hf Hf O O Hf O O Hf O O O O O O O O O Hf O O O O Hf Hf O Hf Hf Hf O O Hf O Hf O O Hf Hf Hf O Hf O Hf Hf O Hf O O O O O O O O O O O O Hf O O Hf O O Hf Hf O O O Sc O O O Sc Sc O O O In O In Sc O Sc Sc O O O", "tags": "00111101010010011110101010000111100000111001111110000100010111100000100121211221211121122222111212121221122221222221121211111112212111122221121211111111111111111111", "positions_angstrom": [[3.792, 8.636, 7.824], [7.759, 6.128, 6.092], [9.84, 1.247, 9.678], [4.768, 9.637, 12.352], [10.543, 8.716, 9.138], [1.508, 7.771, 11.766], [2.529, 9.743, 5.895], [4.237, 5.21, 10.052], [0.84, 8.974, 7.699], [9.568, 7.395, 9.126], [9.82, 1.981, 8.227], [0.315, 0.647, 6.207], [1.097, 8.344, 10.308], [5.934, 2.507, 5.801], [5.158, 8.145, 8.566], [4.326, 3.75, 13.851], [7.51, 3.971, 11.949], [3.167, 1.232, 9.216], [3.724, 4.473, 12.507], [5.305, 6.587, 8.183], [2.97, 3.511, 16.403], [7.894, 6.068, 7.702], [4.075, 5.778, 11.554], [7.062, 10.428, 5.755], [6.46, 3.054, 9.785], [6.581, 5.103, 5.643], [7.075, 1.338, 7.953], [5.059, 8.904, 5.518], [7.426, 7.683, 5.682], [5.159, 8.504, 10.124], [1.968, 8.97, 12.681], [5.165, 4.961, 14.622], [7.881, 3.501, 10.47], [0.003, 4.905, 6.23], [1.467, 10.311, 6.98], [2.9, 5.617, 6.024], [6.392, 8.9, 7.823], [5.436, 4.038, 6.109], [2.938, 3.548, 14.756], [2.716, 6.654, 11.591], [6.06, 0.48, 10.409], [0.161, 3.307, 6.077], [8.515, 2.015, 5.904], [5.374, 6.498, 12.226], [10.338, 5.142, 14.565], [1.351, 0.31, 15.067], [2.779, 2.57, 10.03], [10.306, 10.26, 15.177], [6.082, 1.6, 9.19], [7.073, 1.446, 6.335], [10.377, 5.223, 7.829], [4.625, 1.343, 8.533], [3.629, 8.592, 6.189], [8.676, 4.763, 9.779], [6.535, 8.962, 6.184], [9.963, 1.967, 6.607], [4.356, 5.309, 8.448], [1.101, 3.829, 11.831], [9.2, 5.596, 5.509], [1.718, 2.45, 11.311], [3.39, 10.502, 10.286], [4.83, 9.969, 10.781], [9.713, 10.108, 9.475], [1.372, 5.433, 5.556], [4.016, 4.548, 5.437], [2.956, 5.472, 7.65], [5.168, 4.098, 7.724], [2.117, 0.875, 8.054], [8.672, 2.058, 10.486], [3.246, 7.139, 5.617], [9.157, 5.873, 8.682], [5.302, 2.529, 13.592], [5.331, 7.442, 23.326], [2.496, 6.733, 19.002], [1.833, 10.257, 23.281], [8.575, 0.951, 17.079], [5.226, 8.895, 19.688], [1.833, 3.637, 21.791], [5.333, 8.888, 21.804], [10.077, 1.099, 18.708], [7.085, 5.052, 21.31], [8.392, 7.655, 17.825], [8.946, 3.704, 19.649], [8.908, 6.346, 19.388], [5.332, 3.636, 21.793], [1.799, 8.972, 19.825], [3.382, 4.965, 16.984], [7.084, 10.302, 21.32], [1.832, 5.002, 23.266], [8.83, 10.256, 23.281], [8.835, 5.003, 23.266], [3.583, 5.051, 21.31], [10.506, 4.929, 17.69], [7.224, 1.351, 18.631], [3.485, 8.76, 18.684], [8.83, 2.198, 23.322], [9.107, 0.891, 14.974], [8.83, 7.443, 23.325], [9.458, 2.732, 16.875], [7.081, 6.298, 22.896], [5.604, 9.691, 16.028], [5.33, 2.196, 23.324], [1.833, 8.89, 21.806], [4.042, 6.467, 15.619], [9.06, 4.557, 16.031], [3.583, 2.522, 21.509], [10.583, 7.776, 21.515], [8.832, 8.89, 21.805], [10.581, 10.302, 21.325], [10.948, 6.11, 19.235], [7.081, 7.775, 21.513], [3.582, 10.303, 21.322], [10.582, 6.297, 22.896], [10.581, 1.055, 22.905], [3.582, 6.298, 22.896], [6.646, 1.254, 16.183], [10.56, 3.035, 18.61], [1.832, 2.199, 23.321], [10.72, 9.684, 18.888], [7.082, 1.051, 22.903], [6.705, 6.693, 18.256], [6.21, 8.326, 13.165], [7.274, 4.115, 17.396], [4.518, 10.474, 17.633], [1.683, 3.964, 19.584], [2.563, 6.41, 14.508], [8.709, 9.152, 19.485], [10.581, 2.523, 21.511], [5.336, 10.254, 23.278], [9.933, 9.925, 16.789], [5.333, 5.002, 23.267], [8.68, 6.597, 16.095], [4.105, 7.998, 16.941], [7.764, 7.002, 13.311], [2.838, 0.744, 16.542], [10.583, 5.051, 21.309], [7.08, 2.523, 21.51], [8.831, 3.638, 21.792], [3.583, 7.777, 21.514], [5.387, 3.956, 19.424], [7.315, 5.062, 19.183], [3.582, 1.053, 22.904], [7.819, 3.781, 14.634], [1.832, 7.443, 23.325], [1.981, 10.004, 17.738], [6.831, 10.033, 19.289], [7.25, 9.362, 17.281], [0.627, 1.435, 10.618], [6.719, 9.999, 14.177], [9.612, 7.091, 14.159], [5.997, 2.607, 17.695], [5.419, 7.866, 14.847], [0.388, 6.831, 12.512], [4.171, 2.484, 16.775], [3.56, 4.998, 19.178], [2.461, 1.672, 12.512], [7.147, 1.738, 14.218], [6.928, 5.117, 13.342], [10.026, 8.949, 14.337], [1.406, 5.159, 13.254], [2.873, -0.005, 13.334], [10.522, 7.763, 18.16], [3.986, 0.01, 15.068], [1.744, 2.632, 17.002]]}, "run_times": ["melt and quench of 2 cells with the learned potential PET-MAD, 64 runs (164 atoms): 2,433 to 5,319 s each on 4 vCPUs (AMD EPYC, Intel Xeon).", "r²SCAN relaxation, 126 runs (164 atoms): 102 to 1,076 s each on 16 vCPUs (AMD EPYC, Intel Xeon).", "HSE06 single point, 4 runs (164 atoms): 652 to 1,494 s each on 16 vCPUs (AMD EPYC, Intel Xeon)."]}